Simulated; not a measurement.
{"formula": "C8H16Cl2N2OPtS", "space_group": "P-1", "property": "refractive index and optical absorption", "method": {"name": "r²SCAN+rVV10 by independent particles, moved to HSE06's gap, without excitons, local fields, phonons or spin–orbit coupling", "program": "dft", "known_error": "In our tests on three crystals of molecules or rare-gas atoms the refractive index was 6 to 9% too high, partly because their relaxed cells are denser than the measured ones."}, "notes": ["If p, d or f levels of Pt form a band edge, spin–orbit coupling mixes them, which can brighten a weak or forbidden transition, though not one that parity forbids, and can shrink the spread between polarisations.", "If this gap lies between the filled and the empty d levels of Pt, excitations within that shell can absorb light far below it.", "The onsets rest on HSE06's gap, which is too narrow in such crystals, and leave out excitons, which lower a real edge and so take back much of that error, or reverse it. In our two tests, that gap lay 0.3 and 0.4 eV above the measured edge of absorption.", "Coordinates of k are in the reciprocal axes of the conventional cell.", "The remaining notes are on the crystal's structure and ground state.", "In a crystal of molecules, the gap in r²SCAN+rVV10 was typically 35 to 45% narrower than by G₀W₀ in our tests."], "caution": "Some of these results are doubtful; see the notes after them.", "structure": {"cell": {"a": 7.733, "b": 8.203, "c": 9.861, "alpha": 85.83, "beta": 86.23, "gamma": 83.37}, "sites": [["N", "2i", 0.2314, 0.2171, 0.2077], ["N", "2i", 0.2282, 0.0741, 0.4349], ["H", "2i", 0.0254, 0.3973, 0.1649], ["H", "2i", 0.0839, 0.6381, 0.506], ["H", "2i", 0.1239, 0.1084, 0.0507], ["H", "2i", 0.1649, 0.4449, 0.2895], ["H", "2i", 0.1425, 0.3878, 0.9163], ["H", "2i", 0.1688, 0.5603, 0.667], ["H", "2i", 0.2055, 0.6067, 0.0649], ["H", "2i", 0.2603, 0.4718, 0.5136], ["H", "2i", 0.2833, 0.7855, 0.315], ["H", "2i", 0.3184, 0.001, 0.112], ["H", "2i", 0.3457, 0.4561, 0.8673], ["H", "2i", 0.3601, 0.147, 0.8813], ["H", "2i", 0.3984, 0.4842, 0.1128], ["H", "2i", 0.4577, 0.6211, 0.3379], ["H", "2i", 0.4919, 0.2129, 0.0038], ["H", "2i", 0.4996, 0.8319, 0.3462], ["Pt", "2i", 0.2232, 0.9603, 0.617], ["C", "2i", 0.1613, 0.3921, 0.1916], ["C", "2i", 0.1988, 0.5834, 0.5585], ["C", "2i", 0.2267, 0.1415, 0.3272], ["C", "2i", 0.2533, 0.1227, 0.084], ["C", "2i", 0.2666, 0.4801, 0.08], ["C", "2i", 0.2747, 0.3903, 0.9493], ["C", "2i", 0.358, 0.2137, 0.9734], ["C", "2i", 0.4037, 0.7439, 0.3652], ["O", "2i", 0.489, 0.3485, 0.3893], ["S", "2i", 0.3544, 0.7277, 0.544], ["Cl", "2i", 0.0711, 0.1988, 0.7018], ["Cl", "2i", 0.2172, 0.834, 0.832]], "relaxed_in": "r²SCAN+rVV10", "starting_structure": "a measured one from the Crystallography Open Database"}, "values": {"refractive_index_at_long_wavelengths": 1.76, "electronic_permittivity": 3.1, "refractive_index_at_589_nm": 1.79, "refractive_index_at_589_nm_by_polarisation": {"at 23° from a": 1.66, "at 49° from b": 1.82, "at 42° from c": 1.88}, "birefringence_at_long_wavelengths": 0.201, "birefringence_at_589_nm": 0.219, "abbe_number": 36, "onset_of_direct_absorption_at_1_per_μm_eV": 5.02, "onset_above_band_gap_eV": 0.83, "onset_of_direct_absorption_at_10_per_μm_eV": 5.08, "direct_absorption_at_589_nm_per_μm": 0, "efficiency_of_an_ideal_solar_cell_0.5_μm_thick_by_direct_absorption_percent": 0.0}, "ground_state": {"method": "r²SCAN+rVV10", "program": "dft", "energy_above_hull_meV_per_atom": 242, "magnetic_order": "none"}, "notes_on_the_results": {"notes": ["Every transition is moved up by 1.20 eV, which makes the least direct gap 4.22 eV, as in HSE06. The band gap in HSE06 is 4.19 eV, and without phonons nothing is absorbed between the two.", "The transition across r²SCAN+rVV10's least direct gap, at a point near k = (0.44, −0.27, 0.21), is forbidden or nearly so: its Kane energy 2|p|²/m is under 0.01 eV. The first transition at that point whose mean Kane energy is 1 eV or more lies 1.72 eV higher.", "Direct absorption that is under 1 per μm, but can still matter in a thick piece, begins at the least direct gap of 4.22 eV.", "Some polarisation reaches 1 per μm at 4.43 eV, but from 4.49 to 5.00 eV none does, and only at 5.21 eV do they all. The first polarisation lies at 40° from b and the last at 35° from a, 89° apart. In between, the strongest absorption falls back to 0.00 per μm, at 4.68 eV.", "Up to 11 eV, the mean ε₂, smoothed by 0.1 eV, has peaks of 0.65 at 5.1 eV, 2.9 at 6.0 eV, 2.3 at 6.8 eV and 3.3 at 7.9 eV.", "A weaker band lies below the main absorption, and the onset at 1 per μm may be either's."]}, "run_times": {"this_property": ["HSE06 single point with band energies (62 atoms, 20 k-points, bands at 7 k-points): 62 s on 32 vCPUs (Intel Xeon).", "r²SCAN+rVV10 single point with independent-particle optics (62 atoms, 36 k-points, 262 bands, k·p interpolation between the k-points): 60 s on 16 vCPUs (Intel Xeon).", "r²SCAN+rVV10 single point with independent-particle optics (62 atoms, 36 k-points, 1 k-point for the optics, 97 empty bands): 45 s on 16 vCPUs (Intel Xeon).", "Together these used 61 vCPU-minutes."]}}